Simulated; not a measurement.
{"formula": "AlN", "space_group": "P6_3mc", "property": "point defect", "of": {"defect": "In on Al's site"}, "method": {"name": "DD-RSH-CAM supercell at one k-point, with the atoms relaxed from where r²SCAN left them after a search in PBEsol, and corrected for its size, with r²SCAN's changes of energy in a larger supercell of 156 atoms", "program": "VASP 6.6.1, with our DFT code for the band gap and the permittivities, and pydefect 0.10.1 for the correction", "known_error": "This sort of defect wasn't checked systematically, but donors' levels deeper than 0.1 eV were 0.4 eV from measured ones on average, and anion vacancies' 0.2 eV; those tests had no larger supercell and no relaxation in the hybrid. This method failed a later check on impurities of many sorts, though it would have passed without the cases in Ge. It missed 6 of 24 measured levels, and we allowed at most a fifth. With each missed one put at a band edge, it was off by 19% of the gap on average, and a guess of mid-gap by 28%. That leaves out 82 more, which it hadn't settled or hadn't been run for. Of the 17 in hosts other than Ge it missed 3, and was off by 14%, against that guess's 25%."}, "notes": ["Charges from +2 to −4 were calculated, in a supercell of 64 atoms whose images lie 9.6 Å apart. There, at one mean-value k-point, away from Γ, VASP relaxed 28 defect structures with PBEsol, and then, with r²SCAN, the best at each charge that the defect held. A relaxation stops, often at its first step in the second functional, once it is predicted to gain under 4 meV more in the first or 8 meV in the second, and that gain is counted. One that runs out of steps may have up to 50 meV left. The size correction (after Kumagai and Oba) uses a static permittivity of 7.7 to 9.1 by axis.", "An electron that might trap itself beside it wasn't sought. Only the nearest neighbours are listed, so longer bonds may be left out.", "The remaining notes are on the crystal's structure and ground state.", "The gap in r²SCAN is typically 20 to 30% too narrow, by our tests."], "caution": "Some of these results are doubtful; see the notes after them.", "structure": {"cell": {"a": 3.107, "c": 4.979}, "sites": [["Al", "2b", "1/3", "2/3", 0], ["N", "2b", "1/3", "2/3", 0.3816]], "relaxed_in": "r²SCAN", "starting_structure": "a measured one from the Crystallography Open Database"}, "values": {"host_band_gap_eV": 6.47, "stable_charges": [0, -2], "transition_levels": [{"charges": "0/-2", "above_valence_band_eV": 6.31, "below_conduction_band_eV": 0.16}]}, "ground_state": {"method": "r²SCAN", "program": "our DFT code", "energy_above_hull_meV_per_atom": 0, "magnetic_order": "none"}, "notes_on_the_results": {"notes": ["VASP then relaxed the perfect cell and six of the defect's structures in DD-RSH-CAM, on the same lattice. The perfect cell's atoms hardly moved. The valence-band top is the perfect cell's highest level, moved by r²SCAN's step from its k-point to the true top, and the gap of 6.5 eV is DD-RSH-CAM's by our DFT code. DD-RSH-CAM's share of exact exchange falls from 100% at short range to 24% at long range, which is the inverse of the crystal's electronic permittivity, and is half way between at 0.3 Å.", "With r²SCAN, VASP also relaxed the states that are stable or nearly so in a larger supercell, of 156 atoms whose images lie 12.3 Å apart, and corrected them likewise. That changed their energies by −0.02 eV at 0 and +0.11 eV at −2. DD-RSH-CAM wasn't run in that cell, and its energies at those charges are given the same changes.", "As the Fermi level rises through the gap, the defect's charge goes from 0 to −2. (0/−2) lies 6.31 eV above the valence-band top and 0.16 eV below the conduction-band bottom. It takes more than one electron at once (negative U), and there the charge −1 lies 0.28 eV higher. No positive state was found to be stable in the gap.", "Counting from the valence-band top, the study from r²SCAN's energies, in HSE06's gap of 5.6 eV, has no level in the gap.", "At a charge of 0, it has 4 N at 2.10 Å, where Al had 4 N at 1.89 Å. At a charge of −2, it has 3 N at 2.21 Å, where Al had 4 N at 1.89 Å (of which 1 N is now 2.76 Å away), and one N atom has moved 0.9 Å away from the defect's site.", "The defect's own relaxation in DD-RSH-CAM gained 0.02 eV at +2, 0.01 eV at 0, 0.00 eV at −1, 0.01 eV at −2, 0.01 eV at −3 and 0.02 eV at −4.", "The following capture's numbers are only for information, and aren't settled, since one of its two states isn't counted as stable. At a charge of −2 the defect can capture a hole from the valence-band top, which frees 6.03 eV. The atoms then move, by 2.2 amu^½ Å in mass-weighted distance, and give 0.94 eV to phonons, so the emission peaks at 5.09 eV. Of that relaxation, 0.15 eV is the correction for the cell's size, mostly for the ions' polarisation beyond it. The motion and its forces are only those within the cell. By the forces that set off that motion, the phonons' mean energy is 69 meV, and so the Huang–Rhys factor is 14. That makes the band 0.60 eV wide at half its height in the cold, and 0.64 eV at 300 K. The two states' parabolas cross 6.9 eV up, which is the classical barrier to capture without light. Any error in DD-RSH-CAM's gap passes into these energies. This capture is at the level (−1/−2), 6.03 eV above the valence-band top and 0.44 eV below the conduction-band bottom. That isn't among the levels above, since the state at a charge of −1 misses being stable by 0.28 eV where it comes nearest. In that state, with one unpaired electron and 63% of the atoms' spin on one In and two N, it has 4 N at 2.16 to 2.32 Å, where Al had 4 N at 1.89 Å.", "That near the conduction-band bottom, and at so high a charge, (0/−2) may not lie in the gap at all, given the error of the correction for the cell's size.", "The functionals r²SCAN, HSE06 and DD-RSH-CAM disagree on whether this defect can turn negative (an acceptor level): in r²SCAN and HSE06 it is stable at a charge of 0; in DD-RSH-CAM at 0 and −2. A level counts here however deep it is, and needn't dope the crystal. No level has a value in two of them. These results aren't independent: each hybrid starts from r²SCAN's structures and spins and tries no other charge, and r²SCAN takes HSE06's band edges.", "Across a series of dopants on Al's site in this crystal, r²SCAN, HSE06 and DD-RSH-CAM mostly agree on the trend of the levels that all three give as values. Among 11 dopants, 52 pairs of those levels have the same charges and lie at least 5% of the gap apart in some functional, and all three put 49 of these pairs in the same order. That leaves out any level that one of them doesn't settle, on which they may agree less. On whether a dopant can turn positive, negative, both or neither anywhere in the gap, they agree for 10 of the 13 whose stable charges all three give.", "The remaining notes are on the crystal's structure and ground state.", "Only estimates put some other structures of this formula higher, so one may still be lower. They rest partly on a stored DFT result in our DFT code's r²SCAN, and partly on structures that a learned potential relaxed, and DFT didn't."]}, "run_times": {"this_property": ["Our DFT code, r²SCAN DFPT permittivity and Born charges with their ground state (4 atoms, 320 k-points, further k-points of its own for the field's response): 12 s on 4 vCPUs (Intel Xeon).", "Our DFT code, RPA@r²SCAN dielectric matrix at one q-point with its ground state (4 atoms, 18 k-points, 374 empty bands, 150 eV screening cutoff): 3 s on 4 vCPUs (AMD EPYC).", "Our DFT code, DD-RSH-CAM single point (4 atoms, 144 k-points): 3 s on 16 vCPUs (AMD EPYC).", "Our DFT code, r²SCAN single point (4 atoms, 320 k-points): 4 s on 4 vCPUs (AMD EPYC).", "Our DFT code, HSE06 single point (4 atoms, 144 k-points): 3 s on 16 vCPUs (AMD EPYC).", "Our DFT code, r²SCAN single point with band energies (4 atoms, 600 k-points, bands at 4 k-points): 4 s on 4 vCPUs (AMD EPYC).", "Our DFT code, r²SCAN DFPT Γ-point phonons, permittivity and Born charges with their ground state (4 atoms, 320 k-points, further k-points of its own for the field's response): 8 s on 4 vCPUs (Intel Xeon).", "pydefect, finite-size charge corrections, 39 runs: 1 to 4 s each on 4 vCPUs, summing to 87 s.", "Its runs, timed or not, include those on the perfect crystal, and the semilocal search for the defect's structures."]}}